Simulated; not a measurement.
{"formula": "K6CuSi2O8", "space_group": "P-1", "property": "infrared spectrum", "method": {"name": "r²SCAN, from the harmonic vibrations at Γ and the Born charges, with those charges from Berry phases, and with the electronic permittivity in HSE06", "program": "dft", "known_error": "In our tests of r²SCAN on 200 measured infrared and Raman lines of 41 crystals, half of the frequencies were within 1.6% and nine in ten within 7%, soft ones worst, but no intensity was compared with a measurement; none of those tests was on a magnet."}, "notes": ["In our tests HSE06's electronic permittivity was 5% below the measured one in MnO, and 7 to 25% below PBEsol+U's in four oxides.", "By symmetry, the optical modes are 24Ag, seen in Raman spectra alone; and 24Au, seen in infrared spectra alone.", "Only a few kinds of bond are examined in naming a mode's motion, so it may also stretch others.", "The lines are at their harmonic, transverse frequencies. Stability away from Γ wasn't calculated. Intensities are areas, averaged over directions and for a mole of the formula as it's written. A relative one has the largest as 100, and is null where symmetry forbids the line. Only the main shares of the kinetic energy are given.", "The remaining notes are on the crystal's structure and ground state.", "r²SCAN can choose the wrong magnetic order, or give one to a crystal that really has none."], "caution": "Some of these results are doubtful; see the notes after them.", "structure": {"cell": {"a": 6.17, "b": 6.675, "c": 7.499, "alpha": 83.28, "beta": 87.48, "gamma": 69.87}, "sites": [["K", "2i", 0.1996, 0.1953, 0.5255], ["K", "2i", 0.2738, 0.3137, 0.0597], ["K", "2i", 0.3462, 0.6701, 0.3347], ["Cu", "1a", 0, 0, 0], ["Si", "2i", 0.2186, 0.7399, 0.7685], ["O", "2i", 0.0191, 0.0423, 0.2526], ["O", "2i", 0.1677, 0.5318, 0.7144], ["O", "2i", 0.254, 0.7291, 0.9895], ["O", "2i", 0.4363, 0.7754, 0.6579]], "relaxed_in": "r²SCAN", "starting_structure": "a calculated one from the Materials Project"}, "values": {"infrared_active_lines": 24, "strongest_line_cm-1": 902, "its_intensity_km_per_mol": 1514, "total_intensity_km_per_mol": 6545, "highest_polar_longitudinal_frequency_cm-1": 993, "lines": [{"frequency_cm-1": 57, "symmetry": "Ag", "relative_intensity": null, "raman_active": true, "kinetic_energy": "K 95%"}, {"frequency_cm-1": 85, "symmetry": "Ag", "relative_intensity": null, "raman_active": true, "kinetic_energy": "K 62%, O 30%"}, {"frequency_cm-1": 86, "symmetry": "Au", "relative_intensity": 2, "raman_active": false, "kinetic_energy": "K 91%"}, {"frequency_cm-1": 92, "symmetry": "Au", "relative_intensity": 6, "raman_active": false, "kinetic_energy": "K 77%"}, {"frequency_cm-1": 110, "symmetry": "Ag", "relative_intensity": null, "raman_active": true, "kinetic_energy": "K 73%, O 19%"}, {"frequency_cm-1": 117, "symmetry": "Au", "relative_intensity": 2, "raman_active": false, "kinetic_energy": "K 49%, Cu 27%, O 22%"}, {"frequency_cm-1": 121, "symmetry": "Ag", "relative_intensity": null, "raman_active": true, "kinetic_energy": "K 60%, O 31%"}, {"frequency_cm-1": 127, "symmetry": "Au", "relative_intensity": 9, "raman_active": false, "kinetic_energy": "K 69%, O 16%"}, {"frequency_cm-1": 128, "symmetry": "Au", "relative_intensity": 4, "raman_active": false, "kinetic_energy": "K 42%, O 38%, Cu 18%"}, {"frequency_cm-1": 129, "symmetry": "Ag", "relative_intensity": null, "raman_active": true, "kinetic_energy": "K 70%, O 23%"}, {"frequency_cm-1": 135, "symmetry": "Ag", "relative_intensity": null, "raman_active": true, "kinetic_energy": "K 86%"}, {"frequency_cm-1": 137, "symmetry": "Ag", "relative_intensity": null, "raman_active": true, "kinetic_energy": "O 56%, K 40%"}, {"frequency_cm-1": 143, "symmetry": "Au", "relative_intensity": 2, "raman_active": false, "kinetic_energy": "K 85%"}, {"frequency_cm-1": 146, "symmetry": "Au", "relative_intensity": 0, "raman_active": false, "kinetic_energy": "O 58%, K 25%, Cu 16%", "motion": "turns SiO₄ groups"}, {"frequency_cm-1": 146, "symmetry": "Ag", "relative_intensity": null, "raman_active": true, "kinetic_energy": "K 78%, O 20%"}, {"frequency_cm-1": 152, "symmetry": "Ag", "relative_intensity": null, "raman_active": true, "kinetic_energy": "K 95%"}, {"frequency_cm-1": 155, "symmetry": "Au", "relative_intensity": 0, "raman_active": false, "kinetic_energy": "K 46%, O 30%, Cu 22%"}, {"frequency_cm-1": 165, "symmetry": "Au", "relative_intensity": 5, "raman_active": false, "kinetic_energy": "K 78%, O 17%"}, {"frequency_cm-1": 165, "symmetry": "Ag", "relative_intensity": null, "raman_active": true, "kinetic_energy": "O 54%, K 42%"}, {"frequency_cm-1": 176, "symmetry": "Ag", "relative_intensity": null, "raman_active": true, "kinetic_energy": "K 64%, O 34%"}, {"frequency_cm-1": 181, "symmetry": "Au", "relative_intensity": 8, "raman_active": false, "kinetic_energy": "K 78%"}, {"frequency_cm-1": 184, "symmetry": "Ag", "relative_intensity": null, "raman_active": true, "kinetic_energy": "K 73%, O 22%"}, {"frequency_cm-1": 186, "symmetry": "Au", "relative_intensity": 16, "raman_active": false, "kinetic_energy": "K 63%, O 26%"}, {"frequency_cm-1": 199, "symmetry": "Au", "relative_intensity": 27, "raman_active": false, "kinetic_energy": "O 54%, K 32%"}, {"frequency_cm-1": 202, "symmetry": "Ag", "relative_intensity": null, "raman_active": true, "kinetic_energy": "K 49%, O 44%"}, {"frequency_cm-1": 217, "symmetry": "Au", "relative_intensity": 9, "raman_active": false, "kinetic_energy": "O 55%, Cu 24%"}, {"frequency_cm-1": 246, "symmetry": "Ag", "relative_intensity": null, "raman_active": true, "kinetic_energy": "O 66%, Si 25%", "motion": "shifts SiO₄ groups"}, {"frequency_cm-1": 280, "symmetry": "Ag", "relative_intensity": null, "raman_active": true, "kinetic_energy": "O 85%", "motion": "turns SiO₄ groups"}, {"frequency_cm-1": 307, "symmetry": "Au", "relative_intensity": 17, "raman_active": false, "kinetic_energy": "O 59%, Cu 36%"}, {"frequency_cm-1": 319, "symmetry": "Ag", "relative_intensity": null, "raman_active": true, "kinetic_energy": "O 99%", "motion": "bends SiO₄ groups"}, {"frequency_cm-1": 333, "symmetry": "Au", "relative_intensity": 2, "raman_active": false, "kinetic_energy": "O 91%", "motion": "bends SiO₄ groups"}, {"frequency_cm-1": 380, "symmetry": "Au", "relative_intensity": 0, "raman_active": false, "kinetic_energy": "O 63%, Cu 20%, Si 17%", "motion": "stretches Cu–O"}, {"frequency_cm-1": 445, "symmetry": "Ag", "relative_intensity": null, "raman_active": true, "kinetic_energy": "O 84%, Si 15%", "motion": "bends SiO₄ groups"}, {"frequency_cm-1": 458, "symmetry": "Au", "relative_intensity": 3, "raman_active": false, "kinetic_energy": "O 64%, Cu 23%", "motion": "bends SiO₄ groups"}, {"frequency_cm-1": 467, "symmetry": "Ag", "relative_intensity": null, "raman_active": true, "kinetic_energy": "O 76%, Si 23%", "motion": "bends SiO₄ groups"}, {"frequency_cm-1": 472, "symmetry": "Au", "relative_intensity": 7, "raman_active": false, "kinetic_energy": "O 74%, Si 23%", "motion": "bends SiO₄ groups"}, {"frequency_cm-1": 502, "symmetry": "Ag", "relative_intensity": null, "raman_active": true, "kinetic_energy": "O 85%", "motion": "bends SiO₄ groups"}, {"frequency_cm-1": 512, "symmetry": "Au", "relative_intensity": 22, "raman_active": false, "kinetic_energy": "O 79%, Si 16%", "motion": "bends SiO₄ groups"}, {"frequency_cm-1": 520, "symmetry": "Au", "relative_intensity": 55, "raman_active": false, "kinetic_energy": "O 79%, Si 16%", "motion": "bends SiO₄ groups"}, {"frequency_cm-1": 577, "symmetry": "Ag", "relative_intensity": null, "raman_active": true, "kinetic_energy": "O 91%", "motion": "bends SiO₄ groups"}, {"frequency_cm-1": 793, "symmetry": "Au", "relative_intensity": 2, "raman_active": false, "kinetic_energy": "O 97%", "motion": "stretches Si–O symmetrically"}, {"frequency_cm-1": 794, "symmetry": "Ag", "relative_intensity": null, "raman_active": true, "kinetic_energy": "O 75%, Si 25%", "motion": "stretches Si–O"}, {"frequency_cm-1": 798, "symmetry": "Ag", "relative_intensity": null, "raman_active": true, "kinetic_energy": "O 76%, Si 24%", "motion": "stretches Si–O"}, {"frequency_cm-1": 807, "symmetry": "Au", "relative_intensity": 48, "raman_active": false, "kinetic_energy": "O 60%, Si 40%", "motion": "stretches Si–O antisymmetrically"}, {"frequency_cm-1": 902, "symmetry": "Au", "relative_intensity": 100, "raman_active": false, "kinetic_energy": "O 56%, Si 44%", "motion": "stretches Si–O antisymmetrically"}, {"frequency_cm-1": 922, "symmetry": "Ag", "relative_intensity": null, "raman_active": true, "kinetic_energy": "O 55%, Si 45%", "motion": "stretches Si–O antisymmetrically"}, {"frequency_cm-1": 941, "symmetry": "Au", "relative_intensity": 84, "raman_active": false, "kinetic_energy": "O 53%, Si 47%", "motion": "stretches Si–O antisymmetrically"}, {"frequency_cm-1": 942, "symmetry": "Ag", "relative_intensity": null, "raman_active": true, "kinetic_energy": "O 53%, Si 47%", "motion": "stretches Si–O antisymmetrically"}]}, "ground_state": {"method": "r²SCAN", "program": "dft", "energy_above_hull_meV_per_atom": 0, "magnetic_order": "antiferromagnetic"}, "notes_on_the_results": {"notes": ["The second strongest line, at 941 cm⁻¹, is 84% as strong as the strongest, so a small error could make them change places.", "The Born charges, as means over directions and each element's atoms, are 1.17 for K, 1.21 for Cu, 2.57 for Si and −1.67 for O. A line's dipole needn't follow from the mean Born charges, since their principal values run from 0.14 to 2.35 for Cu, from 1.80 to 3.40 for Si and from −2.38 to −1.05 for O.", "The remaining notes are on the crystal's structure and ground state.", "Without a U, the gap in r²SCAN of a compound with moments on an open d shell can be several times too narrow."]}, "run_times": {"this_property": ["r²SCAN finite-difference Γ-point phonons with their ground state (34 atoms, 36 k-points, spin-polarised): 17 min on 16 vCPUs (AMD EPYC).", "r²SCAN single point with Berry-phase polarisation, 52 runs (34 atoms, 45 k-points, spin-polarised): 19 to 71 s each on 16 vCPUs (AMD EPYC), summing to 43 min.", "HSE06 single point (34 atoms, 12 k-points, spin-polarised): 50 s on 16 vCPUs (AMD EPYC).", "HSE06 DFPT permittivity and Born charges with their ground state (34 atoms, 12 k-points, further k-points of its own for the field's response, spin-polarised): 11 min on 32 vCPUs (AMD EPYC).", "Together these used 22 vCPU-hours."]}}